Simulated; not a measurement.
{"series": "A dangling bond takes a halogen from a molecule (the surface: Si₀.₅Ge₀.₅(100)-(2×1), with one H on each dimer atom; the site: 1; the atom's end groups: none; the atom's bonds to the solid: 3)", "what_changes": "the etchant", "about": "These values are gathered from the members' own records, and the series may have further members that aren't given here. A pair of members is compared in the methods that have both. The methods disagree on it if two put it in opposite orders, each by more than any stated margin, and it's otherwise too close to tell if one is within that margin. Signs are counted likewise. A percentage is null where the mean size is within the margin. Agreement between methods doesn't show that they're right.", "quantities": [{"quantity": "the barrier from the lowest earlier minimum on the surface to the saddle, in eV", "methods_and_checks": [{"for": ["Br₂", "F₂", "HF", "IF₅", "XeF₂"], "about": "Plane-wave PAW DFT on slabs in VASP 6.6.1, with no zero-point terms. A learned potential proposed the structures, r²SCAN+rVV10 converged them, and any other method is a single point on those. For five abstractions of H from silanes and germane by H or Br atoms in the gas, whose measured activation energies are 0.03 to 0.22 eV, r²SCAN+rVV10 and HSE06-D3(BJ) gave no barrier, and CCSD(T) on r²SCAN+rVV10's paths was 67% too low, so all missed our mark. These checks, and any counts of repeated searches, are from calculations in our DFT code, another code. The quickest 26 of 28 steps that were searched afresh in both codes had the same sort of outcome, though in one a search found only a part of the path. Their r²SCAN+rVV10 barriers and other energies differed by a mean 0.018 eV (under 2%), and by at most 0.05 eV but for two reaction energies (0.13 and 0.28 eV), whose searches probably found different products. The other 2 weren't compared. RPBE has no dispersion term, so can put a state that dispersion binds, as it does a large adsorbed molecule, far too high. The methods' agreement is therefore also counted without it."}, {"for": ["CCl₄", "CF₃I", "CF₄", "CHF₃", "CH₂F₂", "CH₃Cl", "CH₃F", "COF₂", "ClF₃", "Cl₂", "C₂F₆", "FNO", "HBr", "HCl", "NF₃", "PF₅", "SF₄", "SF₆"], "about": "Plane-wave PAW DFT on slabs in VASP 6.6.1, with no zero-point terms. A learned potential proposed the structures, r²SCAN+rVV10 converged them, and any other method is a single point on those. For five abstractions of H from silanes and germane by H or Br atoms in the gas, whose measured activation energies are 0.03 to 0.22 eV, r²SCAN+rVV10 and HSE06-D3(BJ) gave no barrier, and CCSD(T) on r²SCAN+rVV10's paths was 67% too low, so all missed our mark. These checks, and any counts of repeated searches, are from calculations in our DFT code, another code. The quickest 26 of 28 steps that were searched afresh in both codes had the same sort of outcome, though in one a search found only a part of the path. Their r²SCAN+rVV10 barriers and other energies differed by a mean 0.018 eV (under 2%), and by at most 0.05 eV but for two reaction energies (0.13 and 0.28 eV), whose searches probably found different products. The other 2 weren't compared. RPBE has no dispersion term, so can put a state that dispersion binds, as it does a large adsorbed molecule, far too high. The methods' agreement is therefore also counted without it. A value “on a cluster” is a hybrid's on the slab, corrected to the named method on a cluster that is cut from it, and so isn't independent of that hybrid's."}], "members": [{"member": "Br₂", "note": "A path with no barrier was found."}, {"member": "CCl₄", "note": "Its own record lists a doubt. It counts from an adsorbed form off the path, and 0.05 eV of it in r²SCAN+rVV10 is only the rise from there to the path's start.", "r²SCAN+rVV10": 0.06, "HSE06-D3(BJ)": 0.18, "rev-vdW-DF2": 0.04, "RPBE": -0.15}, {"member": "CF₃I", "note": "A path with no barrier was found."}, {"member": "CF₄", "note": "Its own record lists a doubt.", "r²SCAN+rVV10": 1.53, "HSE06-D3(BJ)": 1.76, "rev-vdW-DF2": 1.28, "RPBE": 1.16, "ωB97M-V on a cluster": 1.96}, {"member": "CHF₃", "note": "Its own record lists a doubt.", "r²SCAN+rVV10": 1.43, "HSE06-D3(BJ)": 1.69, "rev-vdW-DF2": 1.23, "RPBE": 1.21, "ωB97M-V on a cluster": 1.88}, {"member": "CH₂F₂", "note": "Its own record lists a doubt.", "r²SCAN+rVV10": 1.22, "HSE06-D3(BJ)": 1.46, "rev-vdW-DF2": 1.05, "RPBE": 1.02, "ωB97M-V on a cluster": 1.65}, {"member": "CH₃Cl", "note": "Its own record lists a doubt.", "r²SCAN+rVV10": 0.46, "CCSD(T) on a cluster": 0.79, "HSE06-D3(BJ)": 0.64, "rev-vdW-DF2": 0.45, "RPBE": 0.32, "ωB97M-V on a cluster": 0.86}, {"member": "CH₃F", "note": "Its own record lists a doubt.", "r²SCAN+rVV10": 1.06, "CCSD(T) on a cluster": 1.46, "HSE06-D3(BJ)": 1.27, "rev-vdW-DF2": 0.92, "RPBE": 0.8, "ωB97M-V on a cluster": 1.43}, {"member": "COF₂", "note": "Its own record lists a doubt.", "r²SCAN+rVV10": 1.19, "HSE06-D3(BJ)": 1.46, "rev-vdW-DF2": 1.03, "RPBE": 1.16, "ωB97M-V on a cluster": 1.63}, {"member": "ClF₃", "note": "A path with no barrier was found."}, {"member": "Cl₂", "note": "A path with no barrier was found."}, {"member": "C₂F₆", "note": "Its own record lists a doubt.", "r²SCAN+rVV10": 1.3, "HSE06-D3(BJ)": 1.54, "rev-vdW-DF2": 1.09, "RPBE": 1.12, "ωB97M-V on a cluster": 1.74}, {"member": "FNO", "note": "A path with no barrier was found."}, {"member": "F₂", "note": "A path with no barrier was found."}, {"member": "HBr", "note": "The path rises with no saddle."}, {"member": "HCl", "note": "Its own record lists a doubt.", "r²SCAN+rVV10": 1.02, "CCSD(T) on a cluster": 1.27, "HSE06-D3(BJ)": 1.14, "rev-vdW-DF2": 1.08, "RPBE": 1.07, "ωB97M-V on a cluster": 1.28}, {"member": "HF", "note": "No path was found."}, {"member": "IF₅", "note": "Its own record lists a doubt.", "r²SCAN+rVV10": 0.22, "HSE06-D3(BJ)": 0.26, "rev-vdW-DF2": -0.03, "RPBE": -0.11}, {"member": "NF₃", "note": "Its own record lists a doubt.", "r²SCAN+rVV10": 0.16, "HSE06-D3(BJ)": 0.32, "rev-vdW-DF2": 0.06, "RPBE": 0.06, "ωB97M-V on a cluster": 0.43}, {"member": "PF₅", "note": "Its own record lists a doubt.", "r²SCAN+rVV10": 0.84, "HSE06-D3(BJ)": 0.87, "rev-vdW-DF2": 0.73, "RPBE": 0.83, "ωB97M-V on a cluster": 0.84}, {"member": "SF₄", "note": "Its own record lists a doubt.", "r²SCAN+rVV10": 0.48, "HSE06-D3(BJ)": 0.6, "rev-vdW-DF2": 0.35, "RPBE": 0.52, "ωB97M-V on a cluster": 0.52}, {"member": "SF₆", "note": "Its own record lists a doubt.", "r²SCAN+rVV10": 0.44, "HSE06-D3(BJ)": 0.67, "rev-vdW-DF2": 0.09, "RPBE": 0.03, "ωB97M-V on a cluster": 0.88}, {"member": "XeF₂", "note": "A path with no barrier was found."}], "agreement": {"margin": 0.03, "all methods but RPBE and ωB97M-V on a cluster and CCSD(T) on a cluster": {"on_each_member's_sign": {"agree": 13, "disagree": 0, "too_close_to_tell": 1}, "on_each_pair's_order": {"agree": 79, "disagree": 5, "too_close_to_tell": 7}}, "all methods": {"on_each_member's_sign": {"agree": 11, "disagree": 2, "too_close_to_tell": 1}, "on_each_pair's_order": {"agree": 73, "disagree": 10, "too_close_to_tell": 8}}, "HSE06-D3(BJ) against r²SCAN+rVV10": {"on_each_member's_sign": {"agree": 14, "disagree": 0}, "on_each_pair's_order": {"agree": 86, "disagree": 2, "too_close_to_tell": 3}, "mean_difference": 0.175, "mean_absolute_difference_as_percent_of_the_mean_size": 21.5, "mean_absolute_difference_in_changes_between_members_as_percent_of_their_mean_size": 15.3}, "rev-vdW-DF2 against r²SCAN+rVV10": {"on_each_member's_sign": {"agree": 13, "disagree": 0, "too_close_to_tell": 1}, "on_each_pair's_order": {"agree": 80, "disagree": 4, "too_close_to_tell": 7}, "mean_difference": -0.146, "mean_absolute_difference_as_percent_of_the_mean_size": 18.9, "mean_absolute_difference_in_changes_between_members_as_percent_of_their_mean_size": 21.2}, "RPBE against r²SCAN+rVV10": {"on_each_member's_sign": {"agree": 11, "disagree": 2, "too_close_to_tell": 1}, "on_each_pair's_order": {"agree": 80, "disagree": 5, "too_close_to_tell": 6}, "mean_difference": -0.169, "mean_absolute_difference_as_percent_of_the_mean_size": 22.3, "mean_absolute_difference_in_changes_between_members_as_percent_of_their_mean_size": 29.4}, "ωB97M-V on a cluster against r²SCAN+rVV10": {"on_each_member's_sign": {"agree": 12, "disagree": 0}, "on_each_pair's_order": {"agree": 60, "disagree": 2, "too_close_to_tell": 4}, "mean_difference": 0.331, "mean_absolute_difference_as_percent_of_the_mean_size": 35.7, "mean_absolute_difference_in_changes_between_members_as_percent_of_their_mean_size": 31.4}, "CCSD(T) on a cluster against r²SCAN+rVV10": {"on_each_member's_sign": {"agree": 3, "disagree": 0}, "on_each_pair's_order": {"agree": 3, "disagree": 0}, "mean_difference": 0.327, "mean_absolute_difference_as_percent_of_the_mean_size": 38.6, "mean_absolute_difference_in_changes_between_members_as_percent_of_their_mean_size": 25.0}}}, {"quantity": "the largest rise on the whole way from the reactants to the products, any desorption included, in eV", "methods_and_checks": [{"for": ["Br₂", "F₂", "HF", "IF₅", "XeF₂"], "about": "Plane-wave PAW DFT on slabs in VASP 6.6.1, with no zero-point terms. A learned potential proposed the structures, r²SCAN+rVV10 converged them, and any other method is a single point on those. For five abstractions of H from silanes and germane by H or Br atoms in the gas, whose measured activation energies are 0.03 to 0.22 eV, r²SCAN+rVV10 and HSE06-D3(BJ) gave no barrier, and CCSD(T) on r²SCAN+rVV10's paths was 67% too low, so all missed our mark. These checks, and any counts of repeated searches, are from calculations in our DFT code, another code. The quickest 26 of 28 steps that were searched afresh in both codes had the same sort of outcome, though in one a search found only a part of the path. Their r²SCAN+rVV10 barriers and other energies differed by a mean 0.018 eV (under 2%), and by at most 0.05 eV but for two reaction energies (0.13 and 0.28 eV), whose searches probably found different products. The other 2 weren't compared. RPBE has no dispersion term, so can put a state that dispersion binds, as it does a large adsorbed molecule, far too high. The methods' agreement is therefore also counted without it."}, {"for": ["CCl₄", "CF₃I", "CF₄", "CHF₃", "CH₂F₂", "CH₃Cl", "CH₃F", "COF₂", "ClF₃", "Cl₂", "C₂F₆", "FNO", "HBr", "HCl", "NF₃", "PF₅", "SF₄", "SF₆"], "about": "Plane-wave PAW DFT on slabs in VASP 6.6.1, with no zero-point terms. A learned potential proposed the structures, r²SCAN+rVV10 converged them, and any other method is a single point on those. For five abstractions of H from silanes and germane by H or Br atoms in the gas, whose measured activation energies are 0.03 to 0.22 eV, r²SCAN+rVV10 and HSE06-D3(BJ) gave no barrier, and CCSD(T) on r²SCAN+rVV10's paths was 67% too low, so all missed our mark. These checks, and any counts of repeated searches, are from calculations in our DFT code, another code. The quickest 26 of 28 steps that were searched afresh in both codes had the same sort of outcome, though in one a search found only a part of the path. Their r²SCAN+rVV10 barriers and other energies differed by a mean 0.018 eV (under 2%), and by at most 0.05 eV but for two reaction energies (0.13 and 0.28 eV), whose searches probably found different products. The other 2 weren't compared. RPBE has no dispersion term, so can put a state that dispersion binds, as it does a large adsorbed molecule, far too high. The methods' agreement is therefore also counted without it. A value “on a cluster” is a hybrid's on the slab, corrected to the named method on a cluster that is cut from it, and so isn't independent of that hybrid's."}], "members": [{"member": "Br₂", "note": "Other bonds changed too, so its value isn't this step's."}, {"member": "CCl₄", "note": "Its own record lists a doubt.", "r²SCAN+rVV10": 0.23, "HSE06-D3(BJ)": 0.28, "rev-vdW-DF2": 0.23, "RPBE": 0.3}, {"member": "CF₃I", "note": "A path with no barrier was found. The rise from the adsorbed complex is unknown."}, {"member": "CF₄", "note": "Its own record lists a doubt.", "r²SCAN+rVV10": 1.53, "HSE06-D3(BJ)": 1.76, "rev-vdW-DF2": 1.28, "RPBE": 1.34, "ωB97M-V on a cluster": 1.96}, {"member": "CHF₃", "note": "Its own record lists a doubt.", "r²SCAN+rVV10": 1.43, "HSE06-D3(BJ)": 1.69, "rev-vdW-DF2": 1.23, "RPBE": 1.36, "ωB97M-V on a cluster": 1.88}, {"member": "CH₂F₂", "note": "Its own record lists a doubt.", "r²SCAN+rVV10": 1.22, "HSE06-D3(BJ)": 1.46, "rev-vdW-DF2": 1.05, "RPBE": 1.19, "ωB97M-V on a cluster": 1.65}, {"member": "CH₃Cl", "note": "Its own record lists a doubt.", "r²SCAN+rVV10": 0.46, "CCSD(T) on a cluster": 0.79, "HSE06-D3(BJ)": 0.64, "rev-vdW-DF2": 0.45, "RPBE": 0.51, "ωB97M-V on a cluster": 0.86}, {"member": "CH₃F", "note": "Its own record lists a doubt.", "r²SCAN+rVV10": 1.06, "CCSD(T) on a cluster": 1.46, "HSE06-D3(BJ)": 1.27, "rev-vdW-DF2": 0.92, "RPBE": 0.96, "ωB97M-V on a cluster": 1.43}, {"member": "COF₂", "note": "Its own record lists a doubt.", "r²SCAN+rVV10": 1.19, "HSE06-D3(BJ)": 1.46, "rev-vdW-DF2": 1.03, "RPBE": 1.34, "ωB97M-V on a cluster": 1.63}, {"member": "ClF₃", "note": "Other bonds changed too, so its value isn't this step's."}, {"member": "Cl₂", "note": "A path with no barrier was found. The rise from the adsorbed complex is unknown."}, {"member": "C₂F₆", "note": "Its own record lists a doubt.", "r²SCAN+rVV10": 1.3, "HSE06-D3(BJ)": 1.54, "rev-vdW-DF2": 1.09, "RPBE": 1.25, "ωB97M-V on a cluster": 1.74}, {"member": "FNO", "note": "A path with no barrier was found. The rise from the adsorbed complex is unknown."}, {"member": "F₂", "note": "Other bonds changed too, so its value isn't this step's."}, {"member": "HBr", "note": "No saddle was found. Its own record lists a doubt.", "r²SCAN+rVV10": 0.87, "CCSD(T) on a cluster": 0.75, "HSE06-D3(BJ)": 0.8, "rev-vdW-DF2": 1.01, "RPBE": 0.88, "ωB97M-V on a cluster": 0.75}, {"member": "HCl", "note": "Its own record lists a doubt.", "r²SCAN+rVV10": 1.02, "CCSD(T) on a cluster": 1.27, "HSE06-D3(BJ)": 1.14, "rev-vdW-DF2": 1.14, "RPBE": 1.15, "ωB97M-V on a cluster": 1.28}, {"member": "HF", "note": "No path was found."}, {"member": "IF₅", "note": "Other bonds changed too, so its value isn't this step's."}, {"member": "NF₃", "note": "Its own record lists a doubt.", "r²SCAN+rVV10": 0.21, "HSE06-D3(BJ)": 0.32, "rev-vdW-DF2": 0.16, "RPBE": 0.17, "ωB97M-V on a cluster": 0.43}, {"member": "PF₅", "note": "Its own record lists a doubt.", "r²SCAN+rVV10": 1.08, "HSE06-D3(BJ)": 0.98, "rev-vdW-DF2": 0.95, "RPBE": 1.08, "ωB97M-V on a cluster": 0.95}, {"member": "SF₄", "note": "Its own record lists a doubt.", "r²SCAN+rVV10": 0.48, "HSE06-D3(BJ)": 0.6, "rev-vdW-DF2": 0.5, "RPBE": 0.57, "ωB97M-V on a cluster": 0.52}, {"member": "SF₆", "note": "Its own record lists a doubt.", "r²SCAN+rVV10": 0.44, "HSE06-D3(BJ)": 0.67, "rev-vdW-DF2": 0.39, "RPBE": 0.19, "ωB97M-V on a cluster": 0.88}, {"member": "XeF₂", "note": "A path with no barrier was found. The rise from the adsorbed complex is unknown."}], "agreement": {"margin": 0.03, "all methods but RPBE and ωB97M-V on a cluster and CCSD(T) on a cluster": {"on_each_member's_sign": {"agree": 14, "disagree": 0}, "on_each_pair's_order": {"agree": 77, "disagree": 10, "too_close_to_tell": 4}}, "all methods": {"on_each_member's_sign": {"agree": 14, "disagree": 0}, "on_each_pair's_order": {"agree": 69, "disagree": 15, "too_close_to_tell": 7}}, "HSE06-D3(BJ) against r²SCAN+rVV10": {"on_each_member's_sign": {"agree": 14, "disagree": 0}, "on_each_pair's_order": {"agree": 84, "disagree": 2, "too_close_to_tell": 5}, "mean_difference": 0.149, "mean_absolute_difference_as_percent_of_the_mean_size": 19.4, "mean_absolute_difference_in_changes_between_members_as_percent_of_their_mean_size": 25.1}, "rev-vdW-DF2 against r²SCAN+rVV10": {"on_each_member's_sign": {"agree": 14, "disagree": 0}, "on_each_pair's_order": {"agree": 78, "disagree": 7, "too_close_to_tell": 6}, "mean_difference": -0.0779, "mean_absolute_difference_as_percent_of_the_mean_size": 13.2, "mean_absolute_difference_in_changes_between_members_as_percent_of_their_mean_size": 27.2}, "RPBE against r²SCAN+rVV10": {"on_each_member's_sign": {"agree": 14, "disagree": 0}, "on_each_pair's_order": {"agree": 78, "disagree": 4, "too_close_to_tell": 9}, "mean_difference": -0.0164, "mean_absolute_difference_as_percent_of_the_mean_size": 9.8, "mean_absolute_difference_in_changes_between_members_as_percent_of_their_mean_size": 25.4}, "ωB97M-V on a cluster against r²SCAN+rVV10": {"on_each_member's_sign": {"agree": 13, "disagree": 0}, "on_each_pair's_order": {"agree": 70, "disagree": 4, "too_close_to_tell": 4}, "mean_difference": 0.282, "mean_absolute_difference_as_percent_of_the_mean_size": 33.9, "mean_absolute_difference_in_changes_between_members_as_percent_of_their_mean_size": 46.7}, "CCSD(T) on a cluster against r²SCAN+rVV10": {"on_each_member's_sign": {"agree": 4, "disagree": 0}, "on_each_pair's_order": {"agree": 5, "disagree": 1}, "mean_difference": 0.215, "mean_absolute_difference_as_percent_of_the_mean_size": 32.3, "mean_absolute_difference_in_changes_between_members_as_percent_of_their_mean_size": 84.1}}}, {"quantity": "the saddle's energy from the gas, in eV", "methods_and_checks": [{"for": ["Br₂", "F₂", "HF", "IF₅", "XeF₂"], "about": "Plane-wave PAW DFT on slabs in VASP 6.6.1, with no zero-point terms. A learned potential proposed the structures, r²SCAN+rVV10 converged them, and any other method is a single point on those. For five abstractions of H from silanes and germane by H or Br atoms in the gas, whose measured activation energies are 0.03 to 0.22 eV, r²SCAN+rVV10 and HSE06-D3(BJ) gave no barrier, and CCSD(T) on r²SCAN+rVV10's paths was 67% too low, so all missed our mark. These checks, and any counts of repeated searches, are from calculations in our DFT code, another code. The quickest 26 of 28 steps that were searched afresh in both codes had the same sort of outcome, though in one a search found only a part of the path. Their r²SCAN+rVV10 barriers and other energies differed by a mean 0.018 eV (under 2%), and by at most 0.05 eV but for two reaction energies (0.13 and 0.28 eV), whose searches probably found different products. The other 2 weren't compared. RPBE has no dispersion term, so can put a state that dispersion binds, as it does a large adsorbed molecule, far too high. The methods' agreement is therefore also counted without it."}, {"for": ["CCl₄", "CF₃I", "CF₄", "CHF₃", "CH₂F₂", "CH₃Cl", "CH₃F", "COF₂", "ClF₃", "Cl₂", "C₂F₆", "FNO", "HBr", "HCl", "NF₃", "PF₅", "SF₄", "SF₆"], "about": "Plane-wave PAW DFT on slabs in VASP 6.6.1, with no zero-point terms. A learned potential proposed the structures, r²SCAN+rVV10 converged them, and any other method is a single point on those. For five abstractions of H from silanes and germane by H or Br atoms in the gas, whose measured activation energies are 0.03 to 0.22 eV, r²SCAN+rVV10 and HSE06-D3(BJ) gave no barrier, and CCSD(T) on r²SCAN+rVV10's paths was 67% too low, so all missed our mark. These checks, and any counts of repeated searches, are from calculations in our DFT code, another code. The quickest 26 of 28 steps that were searched afresh in both codes had the same sort of outcome, though in one a search found only a part of the path. Their r²SCAN+rVV10 barriers and other energies differed by a mean 0.018 eV (under 2%), and by at most 0.05 eV but for two reaction energies (0.13 and 0.28 eV), whose searches probably found different products. The other 2 weren't compared. RPBE has no dispersion term, so can put a state that dispersion binds, as it does a large adsorbed molecule, far too high. The methods' agreement is therefore also counted without it. A value “on a cluster” is a hybrid's on the slab, corrected to the named method on a cluster that is cut from it, and so isn't independent of that hybrid's."}], "members": [{"member": "Br₂", "note": "A path with no barrier was found."}, {"member": "CCl₄", "note": "Its own record lists a doubt.", "r²SCAN+rVV10": -0.31, "HSE06-D3(BJ)": -0.28, "rev-vdW-DF2": -0.34, "RPBE": 0.15, "ωB97M-V on a cluster": -0.09}, {"member": "CF₃I", "note": "A path with no barrier was found."}, {"member": "CF₄", "note": "Its own record lists a doubt.", "r²SCAN+rVV10": 1.34, "HSE06-D3(BJ)": 1.62, "rev-vdW-DF2": 1.12, "RPBE": 1.34, "ωB97M-V on a cluster": 1.82}, {"member": "CHF₃", "note": "Its own record lists a doubt.", "r²SCAN+rVV10": 1.21, "HSE06-D3(BJ)": 1.51, "rev-vdW-DF2": 1.04, "RPBE": 1.36, "ωB97M-V on a cluster": 1.71}, {"member": "CH₂F₂", "note": "Its own record lists a doubt.", "r²SCAN+rVV10": 1.0, "HSE06-D3(BJ)": 1.28, "rev-vdW-DF2": 0.86, "RPBE": 1.19, "ωB97M-V on a cluster": 1.46}, {"member": "CH₃Cl", "note": "Its own record lists a doubt.", "r²SCAN+rVV10": 0.21, "CCSD(T) on a cluster": 0.52, "HSE06-D3(BJ)": 0.35, "rev-vdW-DF2": 0.2, "RPBE": 0.51, "ωB97M-V on a cluster": 0.58}, {"member": "CH₃F", "note": "Its own record lists a doubt.", "r²SCAN+rVV10": 0.81, "CCSD(T) on a cluster": 1.26, "HSE06-D3(BJ)": 1.06, "rev-vdW-DF2": 0.7, "RPBE": 0.96, "ωB97M-V on a cluster": 1.22}, {"member": "COF₂", "note": "Its own record lists a doubt.", "r²SCAN+rVV10": 0.96, "HSE06-D3(BJ)": 1.25, "rev-vdW-DF2": 0.83, "RPBE": 1.34, "ωB97M-V on a cluster": 1.43}, {"member": "ClF₃", "note": "A path with no barrier was found."}, {"member": "Cl₂", "note": "A path with no barrier was found."}, {"member": "C₂F₆", "note": "Its own record lists a doubt.", "r²SCAN+rVV10": 1.06, "HSE06-D3(BJ)": 1.34, "rev-vdW-DF2": 0.87, "RPBE": 1.25, "ωB97M-V on a cluster": 1.54}, {"member": "FNO", "note": "A path with no barrier was found."}, {"member": "F₂", "note": "A path with no barrier was found."}, {"member": "HBr", "note": "The path rises with no saddle."}, {"member": "HCl", "note": "Its own record lists a doubt.", "r²SCAN+rVV10": 0.8, "CCSD(T) on a cluster": 1.09, "HSE06-D3(BJ)": 0.88, "rev-vdW-DF2": 0.85, "RPBE": 1.15, "ωB97M-V on a cluster": 1.09}, {"member": "HF", "note": "No path was found."}, {"member": "IF₅", "note": "Its own record lists a doubt.", "r²SCAN+rVV10": -0.12, "HSE06-D3(BJ)": -0.13, "rev-vdW-DF2": -0.36, "RPBE": 0.07}, {"member": "NF₃", "note": "Its own record lists a doubt.", "r²SCAN+rVV10": -0.01, "HSE06-D3(BJ)": 0.19, "rev-vdW-DF2": -0.1, "RPBE": 0.17, "ωB97M-V on a cluster": 0.29}, {"member": "PF₅", "note": "Its own record lists a doubt.", "r²SCAN+rVV10": 0.48, "HSE06-D3(BJ)": 0.64, "rev-vdW-DF2": 0.34, "RPBE": 1.08, "ωB97M-V on a cluster": 0.71}, {"member": "SF₄", "note": "Its own record lists a doubt.", "r²SCAN+rVV10": -0.04, "HSE06-D3(BJ)": 0.23, "rev-vdW-DF2": -0.12, "RPBE": 0.57, "ωB97M-V on a cluster": 0.34}, {"member": "SF₆", "note": "Its own record lists a doubt.", "r²SCAN+rVV10": 0.19, "HSE06-D3(BJ)": 0.42, "rev-vdW-DF2": -0.13, "RPBE": 0.19, "ωB97M-V on a cluster": 0.65}, {"member": "XeF₂", "note": "A path with no barrier was found."}], "agreement": {"margin": 0.03, "all methods but RPBE and ωB97M-V on a cluster and CCSD(T) on a cluster": {"on_each_member's_sign": {"agree": 11, "disagree": 3}, "on_each_pair's_order": {"agree": 80, "disagree": 2, "too_close_to_tell": 9}}, "all methods": {"on_each_member's_sign": {"agree": 9, "disagree": 5}, "on_each_pair's_order": {"agree": 73, "disagree": 8, "too_close_to_tell": 10}}, "HSE06-D3(BJ) against r²SCAN+rVV10": {"on_each_member's_sign": {"agree": 12, "disagree": 1, "too_close_to_tell": 1}, "on_each_pair's_order": {"agree": 87, "disagree": 0, "too_close_to_tell": 4}, "mean_difference": 0.199, "mean_absolute_difference_as_percent_of_the_mean_size": 32.8, "mean_absolute_difference_in_changes_between_members_as_percent_of_their_mean_size": 17.8}, "rev-vdW-DF2 against r²SCAN+rVV10": {"on_each_member's_sign": {"agree": 12, "disagree": 1, "too_close_to_tell": 1}, "on_each_pair's_order": {"agree": 80, "disagree": 0, "too_close_to_tell": 11}, "mean_difference": -0.13, "mean_absolute_difference_as_percent_of_the_mean_size": 22.5, "mean_absolute_difference_in_changes_between_members_as_percent_of_their_mean_size": 17.5}, "RPBE against r²SCAN+rVV10": {"on_each_member's_sign": {"agree": 10, "disagree": 3, "too_close_to_tell": 1}, "on_each_pair's_order": {"agree": 77, "disagree": 6, "too_close_to_tell": 8}, "mean_difference": 0.268, "mean_absolute_difference_as_percent_of_the_mean_size": 43.9, "mean_absolute_difference_in_changes_between_members_as_percent_of_their_mean_size": 34.1}, "ωB97M-V on a cluster against r²SCAN+rVV10": {"on_each_member's_sign": {"agree": 11, "disagree": 1, "too_close_to_tell": 1}, "on_each_pair's_order": {"agree": 74, "disagree": 0, "too_close_to_tell": 4}, "mean_difference": 0.388, "mean_absolute_difference_as_percent_of_the_mean_size": 60.0, "mean_absolute_difference_in_changes_between_members_as_percent_of_their_mean_size": 18.1}, "CCSD(T) on a cluster against r²SCAN+rVV10": {"on_each_member's_sign": {"agree": 3, "disagree": 0}, "on_each_pair's_order": {"agree": 2, "disagree": 0, "too_close_to_tell": 1}, "mean_difference": 0.35, "mean_absolute_difference_as_percent_of_the_mean_size": 57.7, "mean_absolute_difference_in_changes_between_members_as_percent_of_their_mean_size": 26.7}}}, {"quantity": "the reaction energy, in eV", "methods_and_checks": [{"for": ["Br₂", "F₂", "HF", "IF₅", "XeF₂"], "about": "Plane-wave PAW DFT on slabs in VASP 6.6.1, with no zero-point terms. A learned potential proposed the structures, r²SCAN+rVV10 converged them, and any other method is a single point on those. For five abstractions of H from silanes and germane by H or Br atoms in the gas, whose measured activation energies are 0.03 to 0.22 eV, r²SCAN+rVV10 and HSE06-D3(BJ) gave no barrier, and CCSD(T) on r²SCAN+rVV10's paths was 67% too low, so all missed our mark. These checks, and any counts of repeated searches, are from calculations in our DFT code, another code. The quickest 26 of 28 steps that were searched afresh in both codes had the same sort of outcome, though in one a search found only a part of the path. Their r²SCAN+rVV10 barriers and other energies differed by a mean 0.018 eV (under 2%), and by at most 0.05 eV but for two reaction energies (0.13 and 0.28 eV), whose searches probably found different products. The other 2 weren't compared. RPBE has no dispersion term, so can put a state that dispersion binds, as it does a large adsorbed molecule, far too high. The methods' agreement is therefore also counted without it."}, {"for": ["CCl₄", "CF₃I", "CF₄", "CHF₃", "CH₂F₂", "CH₃Cl", "CH₃F", "COF₂", "ClF₃", "Cl₂", "C₂F₆", "FNO", "HBr", "HCl", "NF₃", "PF₅", "SF₄", "SF₆"], "about": "Plane-wave PAW DFT on slabs in VASP 6.6.1, with no zero-point terms. A learned potential proposed the structures, r²SCAN+rVV10 converged them, and any other method is a single point on those. For five abstractions of H from silanes and germane by H or Br atoms in the gas, whose measured activation energies are 0.03 to 0.22 eV, r²SCAN+rVV10 and HSE06-D3(BJ) gave no barrier, and CCSD(T) on r²SCAN+rVV10's paths was 67% too low, so all missed our mark. These checks, and any counts of repeated searches, are from calculations in our DFT code, another code. The quickest 26 of 28 steps that were searched afresh in both codes had the same sort of outcome, though in one a search found only a part of the path. Their r²SCAN+rVV10 barriers and other energies differed by a mean 0.018 eV (under 2%), and by at most 0.05 eV but for two reaction energies (0.13 and 0.28 eV), whose searches probably found different products. The other 2 weren't compared. RPBE has no dispersion term, so can put a state that dispersion binds, as it does a large adsorbed molecule, far too high. The methods' agreement is therefore also counted without it. A value “on a cluster” is a hybrid's on the slab, corrected to the named method on a cluster that is cut from it, and so isn't independent of that hybrid's."}], "members": [{"member": "Br₂", "note": "Its own record lists a doubt.", "r²SCAN+rVV10": -1.11, "HSE06-D3(BJ)": -1.17, "rev-vdW-DF2": -0.91, "RPBE": -0.77}, {"member": "CCl₄", "note": "Its own record lists a doubt.", "r²SCAN+rVV10": -0.99, "HSE06-D3(BJ)": -0.96, "rev-vdW-DF2": -0.77, "RPBE": -0.82, "ωB97M-V on a cluster": -0.83}, {"member": "CF₃I", "note": "Its own record lists a doubt.", "r²SCAN+rVV10": -0.43, "HSE06-D3(BJ)": -0.56, "rev-vdW-DF2": -0.27, "RPBE": -0.16, "ωB97M-V on a cluster": -0.37}, {"member": "CF₄", "note": "Its own record lists a doubt.", "r²SCAN+rVV10": 0.66, "HSE06-D3(BJ)": 0.77, "rev-vdW-DF2": 0.7, "RPBE": 0.61, "ωB97M-V on a cluster": 0.82}, {"member": "CHF₃", "note": "Its own record lists a doubt.", "r²SCAN+rVV10": 0.58, "HSE06-D3(BJ)": 0.7, "rev-vdW-DF2": 0.66, "RPBE": 0.6, "ωB97M-V on a cluster": 0.72}, {"member": "CH₂F₂", "note": "Its own record lists a doubt.", "r²SCAN+rVV10": 0.29, "CCSD(T) on a cluster": 0.4, "HSE06-D3(BJ)": 0.44, "rev-vdW-DF2": 0.45, "RPBE": 0.42, "ωB97M-V on a cluster": 0.42}, {"member": "CH₃Cl", "note": "Its own record lists a doubt.", "r²SCAN+rVV10": -0.15, "CCSD(T) on a cluster": -0.08, "HSE06-D3(BJ)": -0.03, "rev-vdW-DF2": 0.1, "RPBE": 0.18, "ωB97M-V on a cluster": -0.01}, {"member": "CH₃F", "note": "Its own record lists a doubt.", "r²SCAN+rVV10": -0.08, "CCSD(T) on a cluster": 0.02, "HSE06-D3(BJ)": 0.12, "rev-vdW-DF2": 0.18, "RPBE": 0.15, "ωB97M-V on a cluster": 0.09}, {"member": "COF₂", "note": "Its own record lists a doubt.", "r²SCAN+rVV10": 0.44, "HSE06-D3(BJ)": 0.57, "rev-vdW-DF2": 0.48, "RPBE": 0.44, "ωB97M-V on a cluster": 0.51}, {"member": "ClF₃", "note": "Its own record lists a doubt.", "r²SCAN+rVV10": -2.78, "HSE06-D3(BJ)": -2.72, "rev-vdW-DF2": -2.65, "RPBE": -2.67, "ωB97M-V on a cluster": -2.77}, {"member": "Cl₂", "note": "Its own record lists a doubt.", "r²SCAN+rVV10": -1.23, "HSE06-D3(BJ)": -1.2, "rev-vdW-DF2": -0.96, "RPBE": -0.85, "ωB97M-V on a cluster": -1.23}, {"member": "C₂F₆", "note": "Its own record lists a doubt.", "r²SCAN+rVV10": 0.47, "HSE06-D3(BJ)": 0.56, "rev-vdW-DF2": 0.52, "RPBE": 0.4, "ωB97M-V on a cluster": 0.6}, {"member": "FNO", "note": "Its own record lists a doubt.", "r²SCAN+rVV10": -1.93, "CCSD(T) on a cluster": -2.26, "HSE06-D3(BJ)": -2.07, "rev-vdW-DF2": -1.65, "RPBE": -1.62, "ωB97M-V on a cluster": -2.2}, {"member": "F₂", "note": "Its own record lists a doubt.", "r²SCAN+rVV10": -3.21, "HSE06-D3(BJ)": -3.24, "rev-vdW-DF2": -2.71, "RPBE": -2.74}, {"member": "HBr", "note": "Its own record lists a doubt.", "r²SCAN+rVV10": 0.59, "CCSD(T) on a cluster": 0.59, "HSE06-D3(BJ)": 0.49, "rev-vdW-DF2": 0.71, "RPBE": 0.88, "ωB97M-V on a cluster": 0.58}, {"member": "HCl", "note": "Its own record lists a doubt.", "r²SCAN+rVV10": 0.78, "CCSD(T) on a cluster": 0.81, "HSE06-D3(BJ)": 0.72, "rev-vdW-DF2": 0.9, "RPBE": 1.04, "ωB97M-V on a cluster": 0.79}, {"member": "HF", "note": "Its own record lists a doubt.", "r²SCAN+rVV10": 1.1, "HSE06-D3(BJ)": 1.17, "rev-vdW-DF2": 1.25, "RPBE": 1.27}, {"member": "IF₅", "note": "Its own record lists a doubt.", "r²SCAN+rVV10": -0.74, "HSE06-D3(BJ)": -0.81, "rev-vdW-DF2": -0.97, "RPBE": -1.07}, {"member": "NF₃", "note": "Its own record lists a doubt.", "r²SCAN+rVV10": -2.29, "HSE06-D3(BJ)": -2.27, "rev-vdW-DF2": -2.08, "RPBE": -2.1, "ωB97M-V on a cluster": -2.29}, {"member": "PF₅", "note": "Its own record lists a doubt.", "r²SCAN+rVV10": 0.72, "HSE06-D3(BJ)": 0.75, "rev-vdW-DF2": 0.56, "RPBE": 0.44, "ωB97M-V on a cluster": 0.81}, {"member": "SF₄", "note": "Its own record lists a doubt.", "r²SCAN+rVV10": -0.78, "HSE06-D3(BJ)": -0.72, "rev-vdW-DF2": -0.79, "RPBE": -0.85, "ωB97M-V on a cluster": -0.69}, {"member": "SF₆", "note": "Its own record lists a doubt.", "r²SCAN+rVV10": -0.57, "HSE06-D3(BJ)": -0.44, "rev-vdW-DF2": -0.71, "RPBE": -0.86, "ωB97M-V on a cluster": -0.38}, {"member": "XeF₂", "note": "Its own record lists a doubt.", "r²SCAN+rVV10": -2.31, "HSE06-D3(BJ)": -2.36, "rev-vdW-DF2": -2.03, "RPBE": -2.07}], "agreement": {"margin": 0.03, "all methods but RPBE and ωB97M-V on a cluster and CCSD(T) on a cluster": {"on_each_member's_sign": {"agree": 21, "disagree": 2}, "on_each_pair's_order": {"agree": 233, "disagree": 12, "too_close_to_tell": 8}}, "all methods": {"on_each_member's_sign": {"agree": 21, "disagree": 2}, "on_each_pair's_order": {"agree": 220, "disagree": 19, "too_close_to_tell": 14}}, "HSE06-D3(BJ) against r²SCAN+rVV10": {"on_each_member's_sign": {"agree": 21, "disagree": 1, "too_close_to_tell": 1}, "on_each_pair's_order": {"agree": 241, "disagree": 5, "too_close_to_tell": 7}, "mean_difference": 0.0309, "mean_absolute_difference_as_percent_of_the_mean_size": 8.2, "mean_absolute_difference_in_changes_between_members_as_percent_of_their_mean_size": 7.8}, "rev-vdW-DF2 against r²SCAN+rVV10": {"on_each_member's_sign": {"agree": 21, "disagree": 2}, "on_each_pair's_order": {"agree": 240, "disagree": 6, "too_close_to_tell": 7}, "mean_difference": 0.13, "mean_absolute_difference_as_percent_of_the_mean_size": 16.8, "mean_absolute_difference_in_changes_between_members_as_percent_of_their_mean_size": 12.7}, "RPBE against r²SCAN+rVV10": {"on_each_member's_sign": {"agree": 21, "disagree": 2}, "on_each_pair's_order": {"agree": 227, "disagree": 12, "too_close_to_tell": 14}, "mean_difference": 0.123, "mean_absolute_difference_as_percent_of_the_mean_size": 20.6, "mean_absolute_difference_in_changes_between_members_as_percent_of_their_mean_size": 17.6}, "ωB97M-V on a cluster against r²SCAN+rVV10": {"on_each_member's_sign": {"agree": 16, "disagree": 1, "too_close_to_tell": 1}, "on_each_pair's_order": {"agree": 146, "disagree": 0, "too_close_to_tell": 7}, "mean_difference": 0.0706, "mean_absolute_difference_as_percent_of_the_mean_size": 11.6, "mean_absolute_difference_in_changes_between_members_as_percent_of_their_mean_size": 9.0}, "CCSD(T) on a cluster against r²SCAN+rVV10": {"on_each_member's_sign": {"agree": 5, "disagree": 0, "too_close_to_tell": 1}, "on_each_pair's_order": {"agree": 15, "disagree": 0}, "mean_difference": -0.00333, "mean_absolute_difference_as_percent_of_the_mean_size": 16.8, "mean_absolute_difference_in_changes_between_members_as_percent_of_their_mean_size": 15.7}}}, {"quantity": "the adsorption energy, in eV"}]}